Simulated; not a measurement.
{"formula": "Y4Pd15Bi", "space_group": "P4/mmm", "property": "electric field gradients and quadrupole couplings", "method": {"name": "r²SCAN", "program": "our DFT code", "known_error": "In our tests on 74 crystals, 83 quadrupole couplings of various elements lay typically 10% from the measured ones, and within 25% four times in five, though small ones can be far off."}, "notes": ["The gradients are for atoms at rest. Vzz is the tensor's principal value of largest size. A coupling is the size of eQVzz/h, for the isotope's tabulated quadrupole moment Q (Stone, IAEA, INDC(NDS)-0833, 2021, and for Bi arXiv:2503.19488). A site's number counts its element's sites in the structure's order. The gradients are calculated with harder PAW data than usual, which can change the gradients at elements other than Bi by about a tenth.", "Spin–orbit coupling is left out, which can move the gradients at and beside Bi. In our tests it moved some heavy elements' by next to nothing, and Bi's in Bi₂Se₃ by over half."], "caution": "Some of these results are doubtful; see the notes after them.", "values": {"sites": {"Y1": {"Vzz_1e21_V_per_m2": 0.75, "asymmetry": 0.0}, "Y2": {"Vzz_1e21_V_per_m2": 0.01}, "Pd1": {"Vzz_1e21_V_per_m2": -9.61, "asymmetry": 0.0, "isotope": "105Pd", "quadrupole_coupling_size_MHz": 153, "highest_NQR_line_MHz": 46.0}, "Pd2": {"Vzz_1e21_V_per_m2": -10.6, "asymmetry": 0.08, "isotope": "105Pd", "quadrupole_coupling_size_MHz": 169, "highest_NQR_line_MHz": 50.6}, "Pd3": {"Vzz_1e21_V_per_m2": -10.2, "asymmetry": 0.0, "isotope": "105Pd", "quadrupole_coupling_size_MHz": 162, "highest_NQR_line_MHz": 48.7}, "Pd4": {"Vzz_1e21_V_per_m2": -10.9, "asymmetry": 0.0, "isotope": "105Pd", "quadrupole_coupling_size_MHz": 173, "highest_NQR_line_MHz": 52.0}, "Pd5": {"Vzz_1e21_V_per_m2": -9.41, "asymmetry": 0.07, "isotope": "105Pd", "quadrupole_coupling_size_MHz": 150, "highest_NQR_line_MHz": 45.0}, "Pd6": {"Vzz_1e21_V_per_m2": -10.8, "asymmetry": 0.12, "isotope": "105Pd", "quadrupole_coupling_size_MHz": 172, "highest_NQR_line_MHz": 51.6}, "Bi": {"Vzz_1e21_V_per_m2": 3.3, "asymmetry": 0.0, "Vzz_axis": "along c", "isotope": "209Bi", "quadrupole_coupling_size_MHz": 33.7, "highest_NQR_line_MHz": 5.61}}}, "structure": {"cell": {"a": 4.095, "c": 20.472}, "sites": [["Y", "2g", 0, 0, 0.2014], ["Y", "2g", 0, 0, 0.4002], ["Pd", "1c", 0.5, 0.5, 0], ["Pd", "2e", 0, 0.5, 0.5], ["Pd", "2h", 0.5, 0.5, 0.1977], ["Pd", "2h", 0.5, 0.5, 0.3997], ["Pd", "4i", 0, 0.5, 0.0991], ["Pd", "4i", 0, 0.5, 0.2995], ["Bi", "1a", 0, 0, 0]], "relaxed_in": "r²SCAN", "starting_structure": "a calculated one from the Alexandria database"}, "ground_state": {"method": "r²SCAN", "program": "our DFT code", "energy_above_hull_meV_per_atom": 0, "magnetic_order": "none"}, "notes_on_the_results": {"notes": ["At Bi, a coarser mesh of k-points changes the gradient by 6%.", "By Löwdin's projections, Bi's p orbital along the axis of Vzz holds 0.99 electrons, and the two across it 1.00 each on average. These counts move charge from anions to cations, so they compare only between sites with like neighbours, and to about 0.03 electron. In our tests an imbalance of under 0.2 electron followed the gradient poorly.", "The gradient at Pd1, Pd2, Pd3, Pd4, Pd5 and Pd6 is what is left of large parts that cancel. In our repeats of gradients over 0.3 × 10²¹ V/m² that passed our other checks, our DFT code's and VASP's sizes differed by over a quarter at 3 of 36 sites of Pd and 12 of 55 of Pt.", "At Y1, Y2, Pd1, Pd2, Pd3, Pd4, Pd5 and Pd6, a coarser mesh of k-points may change the gradient by up to a quarter, or by 0.04 × 10²¹ V/m² where it is small.", "At Y2 the asymmetry comes out as 0.00. Only Vzz is given as a value, and it shows only that the gradient is near zero, since in a metal so small a one may be mostly the k-mesh's noise."]}, "run_times": {"this_property": ["Our DFT code, r²SCAN single point with electric field gradients, 2 runs (20 atoms, 800 eV cutoff): 45 s (288 k-points) and 1.8 min (576 k-points) on 16 vCPUs (Intel Xeon).", "Our DFT code, r²SCAN single point (20 atoms, 676 k-points): 72 s on 16 vCPUs (Intel Xeon).", "Together these used 60 vCPU-minutes."]}}